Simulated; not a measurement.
{"formula": "Ca2Zn5Al3", "space_group": "Ibam", "property": "optical response and colour of a metal", "method": {"name": "r²SCAN", "program": "dft", "known_error": "In our tests on 21 metals, its reflectance near 633 nm missed the measured one by 4 percentage points in the median, but by 19 to 28 in copper, TiN and AuAl₂, and in an earlier test by 38 in VN."}, "notes": ["The spectrum is that of independent particles, without local fields or spin–orbit coupling. The free electrons' damping isn't calculated, but taken as 0.1 eV. The transitions between bands are smeared by 0.1 eV, and their lifetimes, which would smooth peaks and dips, are left out.", "A reflectance is a flat surface's at normal incidence, and the colour is that of its mirror reflection in daylight. They and ε are means over polarisations. The film is free-standing and has that mean ε, and the sunlight is AM1.5G. The sphere is far smaller than the wavelength, and a value for a range is a mean over photon energy. The dip is the lowest clear local minimum from 390 to 750 nm, and its place is only rough.", "The lowest plasmon is taken as the first energy at which ε₁ rises through zero with an ε₂ under 2, or under 5 if that zero is sharp. The strongest peak of energy loss can lie far higher. Over 8 eV ε₁ often grazes zero, so the plasmon can be many eV wide, and another zero could have counted. Its energy hasn't been tested against measurement."], "values": {"unscreened_plasma_energy_of_free_electrons_eV": 5.75, "least_unscreened_plasma_energy_over_polarisations_eV": 5.52, "polarisation_of_plasmon_and_onset": "along a", "lowest_plasmon_eV": 12.78, "interband_onset_eV": null, "reflectance_percent": {"450 nm": 50, "550 nm": 54, "633 nm": 55, "650 nm": 57}, "permittivity_at_633_nm": {"ε1": -5.1, "ε2": 14}, "dip_in_reflectance": {"wavelength_nm": 440, "reflectance_percent": 49}, "interband_ε2": {"0.5 eV": 51, "0.75 eV": 26, "1 eV": 19, "1.25 eV": 16, "1.5 eV": 18, "2 eV": 14, "3 eV": 16, "5 eV": 4.6}, "plasmonic_quality_−ε1/ε2_at_633_nm": 0.35, "colour_CIELAB": {"L*": 79, "a*": -1, "b*": 3, "C*": 3}, "sunlight_absorbed_by_an_opaque_piece_percent": 33, "daylight_through_a_10_nm_film_percent": 29, "width_of_hyperbolic_range_eV": 0.0, "absorption_of_a_small_sphere_in_water_um2_per_um3": {"400 to 700 nm": 18, "700 to 1350 nm": 5.3}, "mean_interband_ε2_from_800_to_2500_nm": 23}, "structure": {"cell": {"a": 10.879, "b": 11.868, "c": 5.933}, "sites": [["Ca", "8j", 0.2454, 0.1245, 0], ["Zn", "4a", 0, 0, 0.25], ["Zn", "8g", 0, 0.2608, 0.25], ["Zn", "8j", 0.1411, 0.3766, 0], ["Al", "4b", 0.5, 0, 0.25], ["Al", "8j", 0.129, 0.8706, 0]], "relaxed_in": "r²SCAN", "starting_structure": "a calculated one from the Alexandria database"}, "ground_state": {"method": "r²SCAN", "program": "dft", "energy_above_hull_meV_per_atom": 49, "magnetic_order": "none"}, "notes_on_the_results": {"notes": ["The free electrons' plasma energy is 5.75 eV (6.2 along a, 5.5 along b and 5.5 along c). The plasmon is given for light polarised along a, where the crystal conducts best. That polarisation's ε₁ first rises through zero at 2.09 eV, but with an ε₂ of 10 that is too damped to count as a plasmon. The lowest zero that is sharp, or has little loss, is the plasmon at 12.78 eV.", "Up to 8 eV, the mean ε₂ of the transitions between bands has a local peak of 17 at 3.1 eV. For light polarised along a, the ε₂ of the transitions between bands is already over 1 at 0.3 eV, the lowest energy that is looked at, so no onset is given. A clear window, in which it stays under 1 just above the plasmon, is looked for only where the plasmon lies under 5 eV.", "At 633 nm, by axis, ε is −2.0 + 8.6i along a, −6.0 + 17i along b and −7.4 + 18i along c. Depending on the polarisation, it reflects 45% along a, 59% along b and 61% along c, a contrast of 16 points.", "The absorption of a small sphere of it in water has no strong, clear peak between 0.5 and 5 eV, but rises to 103 μm² per μm³ by 5 eV. The sphere's plasmon needs ε₁ near −3.5 and a small ε₂.", "From 2.10 eV to 3.00 eV, ε₁ is negative for one polarisation and positive for another. But to count as hyperbolic it has to be larger in size than ε₂ in both, and no such range is 0.05 eV wide. Within that stretch it comes nearest at 2.30 eV, where ε is 1.2 + 13i along a, −6.1 + 16i along b and −6.2 + 15i along c."]}, "run_times": {"this_property": ["r²SCAN single point with independent-particle optics (20 atoms, 160 k-points, 80-point k-mesh for the optics, 223 bands, k·p interpolation between the k-points): 1.8 min on 16 vCPUs (Intel Xeon)."]}}